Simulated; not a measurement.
{"formula": "Li2SnO3", "space_group": "C2/c", "property": "relaxed structure and formation energy", "method": {"name": "r²SCAN", "program": "dft", "known_error": "On oxides and halides in our tests, it missed measured formation enthalpies by 0.07 eV per atom and volumes by 1% on average. Its competing phases and elements may have used any of our builds. Put on one zero, their energies agreed within 0.13 meV per atom in nine of ten, but about one magnetic run in fifty ended in another state."}, "notes": ["A learned potential took the relaxation's first steps, and DFT finished it. No distortion of lower symmetry was looked for, except any that an order of spins or orbitals brings, so the crystal may be unstable against one.", "The values with spin–orbit coupling rest on a further run, with no atom moved. All the others leave it out.", "The hull is built from a list of measured and predicted phases of these elements, in the same method. Most of those were relaxed by a learned potential and then loosely by DFT, which in a few left the potential's cell as it was.", "A label such as Li1 counts that element's sites, in the structure's order.", "The formation energy is relative to bcc Li, grey Sn and O₂ molecules.", "The relaxed crystal is itself among the listed phases, one from the Materials Project.", "The gap in r²SCAN is typically 20 to 30% too narrow, by our tests."], "structure": {"cell": {"a": 5.287, "b": 9.182, "c": 9.984, "beta": 100.33}, "sites": [["Li", "4c", 0.25, 0.25, 0], ["Li", "4e", 0, 0.5852, 0.25], ["Li", "8f", 0.2354, 0.4222, 0.4991], ["Sn", "4e", 0, 0.2497, 0.25], ["Sn", "4e", 0, 0.9172, 0.25], ["O", "8f", 0.1108, 0.0832, 0.1331], ["O", "8f", 0.1346, 0.4076, 0.1305], ["O", "8f", 0.1362, 0.2404, 0.6331]], "relaxed_in": "r²SCAN", "before_relaxation": {"source": "a calculated one from the Materials Project", "space_group": "C2/c", "cell": {"a": 5.283, "b": 9.179, "c": 9.966, "beta": 100.39}, "sites": [["Li", "4c", 0.25, 0.25, 0], ["Li", "4e", 0, 0.5849, 0.25], ["Li", "8f", 0.2372, 0.4216, 0.4989], ["Sn", "4e", 0, 0.2498, 0.25], ["Sn", "4e", 0, 0.9172, 0.25], ["O", "8f", 0.111, 0.0832, 0.1324], ["O", "8f", 0.134, 0.4079, 0.13], ["O", "8f", 0.1354, 0.2408, 0.6324]]}}, "values": {"formation_energy_eV_per_atom": -2.057, "energy_above_hull_meV_per_atom": 0, "cohesive_energy_eV_per_atom": 4.55, "band_gap_eV": 4.12, "gap_is_direct": false, "least_direct_gap_eV": 4.26, "density_g_per_cm3": 5.03, "volume_Å3_per_atom": 9.93, "magnetic_order": "none", "formation_energy_with_spin_orbit_eV_per_atom": -2.053, "band_gap_with_spin_orbit_eV": 4.12, "least_direct_gap_with_spin_orbit_eV": 4.26, "dimensions_of_bonding": 3, "is_polar": false, "nearest_neighbours_Å": {"Sn–O": 2.07, "Li–O": 2.11}, "neighbours": {"Li1, Li2 and Li3": "6 O at 2.11 to 2.26 Å [LiO₆ octahedron, angles 84 to 97°]", "Sn1 and Sn2": "6 O at 2.07 to 2.08 Å [SnO₆ octahedron, angles 85 to 92°]", "O1, O2 and O3": "2 Sn at 2.07 to 2.08 Å and 4 Li at 2.11 to 2.26 Å"}, "shortest_distances_of_other_pairs_Å": {"Li–Li": 2.87, "Li–Sn": 3.02, "Sn–Sn": 3.05}, "lowest_mixture_of_other_formulas": [{"formula": "Li6Sn2O7", "space_group": "P-1", "share_of_atoms": 0.833, "formation_energy_eV_per_atom": -2.04, "structure_is_from": "OQMD"}, {"formula": "SnO2", "space_group": "P4_2/mnm", "share_of_atoms": 0.167, "formation_energy_eV_per_atom": -1.869, "structure_is_from": "the Materials Project"}], "energy_above_that_mixture_meV_per_atom": -45}, "measured": ["Measured: density 4.98 g/cm³ (β, single crystal, X-ray density, X-ray diffraction)."], "notes_on_the_results": {"notes": ["Through their 6 O, Li1 and Li3 each share edges with 8 Li and 4 Sn, and corners with 2 Li (Li–O–Li 175°) and 4 Sn. Through its 6 O, Li2 shares edges with 6 Li and 6 Sn, and corners with 6 Li (Li–O–Li 175°). Through its 6 O, each Sn shares edges with 9 Li and 3 Sn, and corners with 6 Li.", "Another structure of this formula, in space group C2/c too, lies 4 meV per atom below the crystal, which counts as a tie, and its volume is about 2% smaller.", "No moments survive from a start with parallel spins.", "The band gap is indirect, from the zone-boundary point k = (0, 1, 0) to Γ. The least direct gap lies at Γ. Here k is in the reciprocal axes of the conventional cell."]}, "run_times": {"relaxation_and_ground_state": ["r²SCAN single point, 2 runs (24 atoms): 9 s (30 k-points) and 19 s (45 k-points, spin-polarised) on 4 vCPUs (AMD EPYC).", "r²SCAN single point (24 atoms, 144 k-points): 11 s on 16 vCPUs (AMD EPYC).", "r²SCAN relaxation (24 atoms, 45 k-points, 5 steps): 9 s on 16 vCPUs (AMD EPYC).", "r²SCAN single point with band energies, 2 runs (24 atoms, 45 k-points): 7 s (bands at 28 k-points) and 10 s (bands at 78 k-points) on 16 vCPUs (AMD EPYC).", "r²SCAN single point with band energies (24 atoms, 45 k-points, bands at 17 k-points): 12 s on 4 vCPUs (AMD EPYC).", "r²SCAN+SOC single point with band energies (24 atoms, 30 k-points, bands at 11 k-points): 12 s on 16 vCPUs (AMD EPYC).", "Together these used 16 vCPU-minutes."]}}